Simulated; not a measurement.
{"material": "amorphous Ti₀.₆P₀.₄O₂.₂ on GaN", "family": "amorphous insulators on GaN and silicon carbide", "design": {"channel": "GaN", "host": "Ti", "guest": "P", "share": 0.4, "nitrogen": 0}, "what": "one periodic stack of amorphous Ti₀.₆P₀.₄O₂.₂ and GaN(0001), with two interfaces", "formula": "Ga120Ti21H18N120O86P14", "method": "Quenched from the melt with the learned potential PET-MAD, and partly relaxed in r²SCAN with the channel's inner planes held. The barriers use this stack's line-up, HSE06 edges for the channel, and dielectric-dependent PBE0 edges for the vibrating glass. The channel is two mirrored halves, whose backs are capped with hydrogen and face each other across a gap.", "check_against_measurements": {"summary": "Barriers for holes were compared with 18 photoemission values from three groups, mostly of simple oxides on GaN. A change of insulator within one group's values was 0.63 eV off, against 1.03 eV for predicting no change, but among the metal oxides alone it was hardly better than predicting no change. Barriers for electrons failed the same check (1.6 eV off, no better than no change), and oxynitrides, the interface's own dipole and the other properties are unchecked.", "properties": {"barrier for holes": {"bar": "missed, with an error in a change of 0.63 eV, where 0.5 was allowed and predicting no change gives 1.03", "least_change_taken_as_resolved": "0.65 eV"}}, "failed": {"barrier for electrons": "an error in a change of 1.63 eV, against a bar of 0.50 and 1.60 for predicting no change"}}, "known_limit": "Against 12 measured cases on GaN and SiC, ten of this method's conduction edges were within about 0.8 eV, as often high as low. MgO's was about 3 eV too low, and that of an oxide of Al and Ti 1.5 eV too high. So a change in the barrier for electrons between insulators was no better than predicting none.", "caveats": ["By our own rule, a cell is partly crystallised if its cations' strongest Bragg peak is over half a perfect crystal's. Glassy ones have 0.15 to 0.4 of it, and some lie between.", "The hybrid's gaps of these glasses can miss those of real films by about 2 eV either way. Silica's is 9.9 eV against a measured 8.9 (Afanas'ev and Stesmans, 2000), and MgO's barriers on GaN are 2.3 eV for holes and 0.1 for electrons, against a measured 1.2 and 2.8 (Supardan and colleagues, 2019)."], "against_photoemission": "This very pair wasn't compared. In the check's TiO₂ on GaN, the insulator's conduction edge over the channel's valence edge is 0.53 eV above one group's measured value, and the barrier for holes is 0.34 eV above one group's measured value. This design may miss by another amount.", "quench_ps": 13.8, "partly_crystallised": false, "strongest_bragg_peak_of_the_cations": 0.219, "barriers_ev": {"electrons": 1.22, "holes": 1.544}, "r2scan_gap_at_one_k_point_ev": 1.904, "largest_force_left_ev_angstrom": 0.08, "structure_from_learned_potential": {"lattice_angstrom": [[9.567, 5.524, 0.0], [-9.567, 5.524, 0.0], [0.0, 0.0, 45.816]], "sites_fractional": [["Ga", 0.9989, 0.5028, 0.6131], ["Ga", 0.1705, 0.837, 0.6111], ["Ga", 0.0041, 0.0004, 0.6115], ["Ga", 0.1703, 0.3319, 0.6096], ["Ga", 0.3269, 0.6597, 0.6143], ["Ga", 0.3337, 0.1632, 0.6124], ["Ga", 0.5007, 0.4985, 0.6108], ["Ga", 0.6617, 0.8324, 0.6133], ["Ga", 0.4993, 0.9986, 0.6089], ["Ga", 0.6708, 0.3368, 0.6128], ["Ga", 0.8349, 0.6714, 0.611], ["Ga", 0.8391, 0.1662, 0.6122], ["N", 0.165, 0.6662, 0.5991], ["N", 0.3343, 0.0009, 0.5959], ["N", 0.1692, 0.1648, 0.5973], ["N", 0.3366, 0.5011, 0.5975], ["N", 0.4944, 0.8267, 0.5987], ["N", 0.5017, 0.3308, 0.5989], ["N", 0.6653, 0.6687, 0.5985], ["N", 0.8318, 0.9955, 0.5989], ["N", 0.6719, 0.1688, 0.5993], ["N", 0.834, 0.5031, 0.5982], ["N", 0.0037, 0.8342, 0.5972], ["N", 0.0025, 0.3371, 0.5988], ["Ga", 0.1667, 0.6666, 0.5562], ["Ga", 0.3328, 0.0002, 0.5546], ["Ga", 0.1673, 0.1659, 0.5552], ["Ga", 0.3342, 0.5011, 0.5554], ["Ga", 0.4988, 0.8312, 0.5559], ["Ga", 0.5, 0.3323, 0.5559], ["Ga", 0.6665, 0.6674, 0.5557], ["Ga", 0.8329, 0.9988, 0.556], ["Ga", 0.6678, 0.1676, 0.5559], ["Ga", 0.8337, 0.5006, 0.5557], ["Ga", 0.001, 0.8336, 0.5553], ["Ga", 0.0003, 0.3344, 0.5558], ["N", 0.0, 0.5, 0.5417], ["N", 0.1667, 0.8333, 0.5417], ["N", 0.0, 0.0, 0.5417], ["N", 0.1667, 0.3333, 0.5417], ["N", 0.3333, 0.6667, 0.5417], ["N", 0.3333, 0.1667, 0.5417], ["N", 0.5, 0.5, 0.5417], ["N", 0.6667, 0.8333, 0.5417], ["N", 0.5, 0.0, 0.5417], ["N", 0.6667, 0.3333, 0.5417], ["N", 0.8333, 0.6667, 0.5417], ["N", 0.8333, 0.1667, 0.5417], ["Ga", 0.0, 0.5, 0.499], ["Ga", 0.1667, 0.8333, 0.499], ["Ga", 0.0, 0.0, 0.499], ["Ga", 0.1667, 0.3333, 0.499], ["Ga", 0.3333, 0.6667, 0.499], ["Ga", 0.3333, 0.1667, 0.499], ["Ga", 0.5, 0.5, 0.499], ["Ga", 0.6667, 0.8333, 0.499], ["Ga", 0.5, 0.0, 0.499], ["Ga", 0.6667, 0.3333, 0.499], ["Ga", 0.8333, 0.6667, 0.499], ["Ga", 0.8333, 0.1667, 0.499], ["N", 0.1667, 0.6667, 0.485], ["N", 0.3333, 1.0, 0.485], ["N", 0.1667, 0.1667, 0.485], ["N", 0.3333, 0.5, 0.485], ["N", 0.5, 0.8333, 0.485], ["N", 0.5, 0.3333, 0.485], ["N", 0.6667, 0.6667, 0.485], ["N", 0.8333, 1.0, 0.485], ["N", 0.6667, 0.1667, 0.485], ["N", 0.8333, 0.5, 0.485], ["N", 0.0, 0.8333, 0.485], ["N", 1.0, 0.3333, 0.485], ["Ga", 0.1667, 0.6667, 0.4423], ["Ga", 0.3333, 1.0, 0.4423], ["Ga", 0.1667, 0.1667, 0.4423], ["Ga", 0.3333, 0.5, 0.4423], ["Ga", 0.5, 0.8333, 0.4423], ["Ga", 0.5, 0.3333, 0.4423], ["Ga", 0.6667, 0.6667, 0.4423], ["Ga", 0.8333, 1.0, 0.4423], ["Ga", 0.6667, 0.1667, 0.4423], ["Ga", 0.8333, 0.5, 0.4423], ["Ga", 0.0, 0.8333, 0.4423], ["Ga", 1.0, 0.3333, 0.4423], ["N", 0.0, 0.5, 0.4284], ["N", 0.1667, 0.8333, 0.4284], ["N", 0.0, 0.0, 0.4284], ["N", 0.1667, 0.3333, 0.4284], ["N", 0.3333, 0.6667, 0.4284], ["N", 0.3333, 0.1667, 0.4284], ["N", 0.5, 0.5, 0.4284], ["N", 0.6667, 0.8333, 0.4284], ["N", 0.5, 0.0, 0.4284], ["N", 0.6667, 0.3333, 0.4284], ["N", 0.8333, 0.6667, 0.4284], ["N", 0.8333, 0.1667, 0.4284], ["Ga", 0.0, 0.5, 0.3856], ["Ga", 0.1667, 0.8333, 0.3856], ["Ga", 0.0, 0.0, 0.3856], ["Ga", 0.1667, 0.3333, 0.3856], ["Ga", 0.3333, 0.6667, 0.3856], ["Ga", 0.3333, 0.1667, 0.3856], ["Ga", 0.5, 0.5, 0.3856], ["Ga", 0.6667, 0.8333, 0.3856], ["Ga", 0.5, 0.0, 0.3856], ["Ga", 0.6667, 0.3333, 0.3856], ["Ga", 0.8333, 0.6667, 0.3856], ["Ga", 0.8333, 0.1667, 0.3856], ["N", 0.1667, 0.6667, 0.3717], ["N", 0.3333, 1.0, 0.3717], ["N", 0.1667, 0.1667, 0.3717], ["N", 0.3333, 0.5, 0.3717], ["N", 0.5, 0.8333, 0.3717], ["N", 0.5, 0.3333, 0.3717], ["N", 0.6667, 0.6667, 0.3717], ["N", 0.8333, 1.0, 0.3717], ["N", 0.6667, 0.1667, 0.3717], ["N", 0.8333, 0.5, 0.3717], ["N", 0.0, 0.8333, 0.3717], ["N", 1.0, 0.3333, 0.3717], ["H", 0.3333, 1.0, 0.3494], ["H", 0.1667, 0.1667, 0.3494], ["H", 0.3333, 0.5, 0.3494], ["H", 0.5, 0.8333, 0.3494], ["H", 0.6667, 0.6667, 0.3494], ["H", 0.6667, 0.1667, 0.3494], ["H", 0.8333, 0.5, 0.3494], ["H", 0.0, 0.8333, 0.3494], ["H", 1.0, 0.3333, 0.3494], ["Ga", 0.9927, 0.4958, 0.0009], ["Ga", 0.1634, 0.837, 0.9988], ["Ga", 0.9911, 0.9955, 0.9985], ["Ga", 0.1558, 0.3314, 0.9996], ["Ga", 0.3257, 0.6646, 0.9986], ["Ga", 0.3307, 0.1666, 0.9997], ["Ga", 0.4924, 0.4969, 0.0026], ["Ga", 0.6619, 0.831, 0.0004], ["Ga", 0.4943, 0.001, 0.9994], ["Ga", 0.6577, 0.3336, 0.9988], ["Ga", 0.8273, 0.666, 0.0005], ["Ga", 0.8262, 0.1646, 0.0036], ["N", 0.1602, 0.6669, 0.0127], ["N", 0.3291, 0.0009, 0.0145], ["N", 0.1599, 0.1639, 0.0118], ["N", 0.3237, 0.4982, 0.0137], ["N", 0.4943, 0.8317, 0.0125], ["N", 0.4938, 0.3308, 0.0157], ["N", 0.6597, 0.6639, 0.0149], ["N", 0.8278, 0.9974, 0.0148], ["N", 0.6587, 0.1677, 0.0139], ["N", 0.8264, 0.4988, 0.0132], ["N", 0.9961, 0.8325, 0.0139], ["N", 0.9942, 0.3324, 0.0164], ["Ga", 0.166, 0.6671, 0.0559], ["Ga", 0.3329, 0.0003, 0.0565], ["Ga", 0.1658, 0.1661, 0.0556], ["Ga", 0.3315, 0.4998, 0.0564], ["Ga", 0.4993, 0.8331, 0.0559], ["Ga", 0.4995, 0.3325, 0.0572], ["Ga", 0.6662, 0.6664, 0.057], ["Ga", 0.8332, 0.9993, 0.0569], ["Ga", 0.6649, 0.1672, 0.0565], ["Ga", 0.8321, 0.4996, 0.0562], ["Ga", 0.0002, 0.8336, 0.0562], ["Ga", 0.0001, 0.3337, 0.0577], ["N", 0.0, 0.5, 0.0707], ["N", 0.1667, 0.8333, 0.0707], ["N", 0.0, 0.0, 0.0707], ["N", 0.1667, 0.3333, 0.0707], ["N", 0.3333, 0.6667, 0.0707], ["N", 0.3333, 0.1667, 0.0707], ["N", 0.5, 0.5, 0.0707], ["N", 0.6667, 0.8333, 0.0707], ["N", 0.5, 0.0, 0.0707], ["N", 0.6667, 0.3333, 0.0707], ["N", 0.8333, 0.6667, 0.0707], ["N", 0.8333, 0.1667, 0.0707], ["Ga", 0.0, 0.5, 0.1134], ["Ga", 0.1667, 0.8333, 0.1134], ["Ga", 0.0, 0.0, 0.1134], ["Ga", 0.1667, 0.3333, 0.1134], ["Ga", 0.3333, 0.6667, 0.1134], ["Ga", 0.3333, 0.1667, 0.1134], ["Ga", 0.5, 0.5, 0.1134], ["Ga", 0.6667, 0.8333, 0.1134], ["Ga", 0.5, 0.0, 0.1134], ["Ga", 0.6667, 0.3333, 0.1134], ["Ga", 0.8333, 0.6667, 0.1134], ["Ga", 0.8333, 0.1667, 0.1134], ["N", 0.1667, 0.6667, 0.1273], ["N", 0.3333, 1.0, 0.1273], ["N", 0.1667, 0.1667, 0.1273], ["N", 0.3333, 0.5, 0.1273], ["N", 0.5, 0.8333, 0.1273], ["N", 0.5, 0.3333, 0.1273], ["N", 0.6667, 0.6667, 0.1273], ["N", 0.8333, 1.0, 0.1273], ["N", 0.6667, 0.1667, 0.1273], ["N", 0.8333, 0.5, 0.1273], ["N", 0.0, 0.8333, 0.1273], ["N", 1.0, 0.3333, 0.1273], ["Ga", 0.1667, 0.6667, 0.1701], ["Ga", 0.3333, 1.0, 0.1701], ["Ga", 0.1667, 0.1667, 0.1701], ["Ga", 0.3333, 0.5, 0.1701], ["Ga", 0.5, 0.8333, 0.1701], ["Ga", 0.5, 0.3333, 0.1701], ["Ga", 0.6667, 0.6667, 0.1701], ["Ga", 0.8333, 1.0, 0.1701], ["Ga", 0.6667, 0.1667, 0.1701], ["Ga", 0.8333, 0.5, 0.1701], ["Ga", 0.0, 0.8333, 0.1701], ["Ga", 1.0, 0.3333, 0.1701], ["N", 0.0, 0.5, 0.184], ["N", 0.1667, 0.8333, 0.184], ["N", 0.0, 0.0, 0.184], ["N", 0.1667, 0.3333, 0.184], ["N", 0.3333, 0.6667, 0.184], ["N", 0.3333, 0.1667, 0.184], ["N", 0.5, 0.5, 0.184], ["N", 0.6667, 0.8333, 0.184], ["N", 0.5, 0.0, 0.184], ["N", 0.6667, 0.3333, 0.184], ["N", 0.8333, 0.6667, 0.184], ["N", 0.8333, 0.1667, 0.184], ["Ga", 0.0, 0.5, 0.2267], ["Ga", 0.1667, 0.8333, 0.2267], ["Ga", 0.0, 0.0, 0.2267], ["Ga", 0.1667, 0.3333, 0.2267], ["Ga", 0.3333, 0.6667, 0.2267], ["Ga", 0.3333, 0.1667, 0.2267], ["Ga", 0.5, 0.5, 0.2267], ["Ga", 0.6667, 0.8333, 0.2267], ["Ga", 0.5, 0.0, 0.2267], ["Ga", 0.6667, 0.3333, 0.2267], ["Ga", 0.8333, 0.6667, 0.2267], ["Ga", 0.8333, 0.1667, 0.2267], ["N", 0.1667, 0.6667, 0.2407], ["N", 0.3333, 1.0, 0.2407], ["N", 0.1667, 0.1667, 0.2407], ["N", 0.3333, 0.5, 0.2407], ["N", 0.5, 0.8333, 0.2407], ["N", 0.5, 0.3333, 0.2407], ["N", 0.6667, 0.6667, 0.2407], ["N", 0.8333, 1.0, 0.2407], ["N", 0.6667, 0.1667, 0.2407], ["N", 0.8333, 0.5, 0.2407], ["N", 0.0, 0.8333, 0.2407], ["N", 1.0, 0.3333, 0.2407], ["H", 0.3333, 1.0, 0.263], ["H", 0.1667, 0.1667, 0.263], ["H", 0.3333, 0.5, 0.263], ["H", 0.5, 0.8333, 0.263], ["H", 0.6667, 0.6667, 0.263], ["H", 0.6667, 0.1667, 0.263], ["H", 0.8333, 0.5, 0.263], ["H", 0.0, 0.8333, 0.263], ["H", 1.0, 0.3333, 0.263], ["O", 0.8116, 0.93, 0.6904], ["Ti", 0.1241, 0.0379, 0.7612], ["O", 0.3832, 0.2389, 0.8588], ["O", 0.1285, 0.0595, 0.8437], ["O", 0.2831, 0.3321, 0.7561], ["O", 0.9847, 0.8299, 0.8137], ["O", 0.2363, 0.3504, 0.9048], ["O", 0.5201, 0.4852, 0.6504], ["O", 0.8811, 0.1601, 0.651], ["O", 0.1413, 0.116, 0.7272], ["O", 0.3664, 0.9878, 0.6945], ["O", 0.3469, 0.4985, 0.8542], ["O", 0.0086, 0.1043, 0.7722], ["P", 0.2153, 0.4564, 0.8356], ["O", 0.6407, 0.7842, 0.8492], ["Ti", 0.7533, 0.7443, 0.8768], ["O", 0.6963, 0.0342, 0.8401], ["O", 0.7504, 0.616, 0.7394], ["Ti", 0.0893, 0.256, 0.7405], ["O", 0.0677, 0.6435, 0.7459], ["O", 0.3623, 0.1945, 0.9589], ["Ti", 0.0885, 0.352, 0.8929], ["O", 0.8964, 0.9224, 0.8644], ["O", 0.0942, 0.3127, 0.961], ["Ti", 0.5083, 0.0287, 0.7235], ["Ti", 0.1711, 0.8921, 0.8295], ["Ti", 0.8782, 0.1706, 0.6889], ["O", 0.1075, 0.4194, 0.7558], ["O", 0.5574, 0.7929, 0.7095], ["O", 0.4792, 0.3667, 0.9164], ["O", 0.5203, 0.0789, 0.8043], ["P", 0.2977, 0.6531, 0.9255], ["P", 0.6538, 0.8902, 0.8269], ["O", 0.2468, 0.84, 0.7998], ["P", 0.4274, 0.4099, 0.7695], ["O", 0.6222, 0.3533, 0.9593], ["O", 0.9744, 0.509, 0.798], ["Ti", 0.6514, 0.1699, 0.8279], ["O", 0.6165, 0.8313, 0.654], ["P", 0.654, 0.8873, 0.6852], ["O", 0.6177, 0.9962, 0.7553], ["Ti", 0.4177, 0.4837, 0.8935], ["O", 0.3517, 0.1299, 0.6519], ["P", 0.0411, 0.0436, 0.8734], ["O", 0.8224, 0.2291, 0.7911], ["O", 0.0287, 0.9947, 0.6509], ["O", 0.1909, 0.8801, 0.9598], ["Ti", 0.2758, 0.2215, 0.8241], ["O", 0.802, 0.8052, 0.9158], ["Ti", 0.9493, 0.6875, 0.7306], ["O", 0.5726, 0.1843, 0.8625], ["Ti", 0.8456, 0.8009, 0.7868], ["O", 0.2103, 0.8657, 0.6511], ["O", 0.4781, 0.0053, 0.9597], ["Ti", 0.4125, 0.8903, 0.7826], ["O", 0.821, 0.6906, 0.9607], ["O", 0.0165, 0.8066, 0.701], ["O", 0.3278, 0.8016, 0.9174], ["O", 0.0741, 0.3038, 0.7], ["P", 0.5252, 0.4983, 0.6832], ["O", 0.4623, 0.4572, 0.9635], ["O", 0.1099, 0.0155, 0.8978], ["O", 0.4741, 0.9892, 0.6484], ["Ti", 0.9055, 0.6355, 0.8272], ["P", 0.8147, 0.8186, 0.9489], ["O", 0.1713, 0.3088, 0.8223], ["P", 0.4174, 0.127, 0.871], ["O", 0.7768, 0.9229, 0.8046], ["O", 0.8291, 0.1802, 0.9638], ["O", 0.272, 0.5953, 0.6522], ["O", 0.5443, 0.3867, 0.6985], ["O", 0.2356, 0.5541, 0.8105], ["Ti", 0.7905, 0.0475, 0.7657], ["O", 0.0232, 0.1737, 0.8748], ["O", 0.7104, 0.3714, 0.653], ["Ti", 0.2242, 0.444, 0.6744], ["O", 0.2451, 0.0971, 0.7949], ["Ti", 0.3374, 0.9604, 0.936], ["O", 0.8364, 0.3081, 0.6898], ["O", 0.8317, 0.516, 0.699], ["O", 0.3354, 0.7195, 0.763], ["O", 0.5207, 0.8366, 0.8089], ["O", 0.0824, 0.7195, 0.8437], ["P", 0.3482, 0.9939, 0.6617], ["O", 0.3831, 0.9843, 0.7512], ["O", 0.6608, 0.0291, 0.6911], ["O", 0.8416, 0.71, 0.6498], ["O", 0.9922, 0.8444, 0.7579], ["P", 0.9577, 0.3102, 0.9515], ["O", 0.9622, 0.4458, 0.9617], ["P", 0.4834, 0.3428, 0.9487], ["O", 0.6063, 0.2127, 0.7228], ["O", 0.3285, 0.9914, 0.8532], ["O", 0.0948, 0.4356, 0.8558], ["O", 0.1617, 0.5436, 0.9119], ["O", 0.4972, 0.5667, 0.7597], ["Ti", 0.6322, 0.6919, 0.7342], ["O", 0.8252, 0.642, 0.859], ["O", 0.9386, 0.2943, 0.9184], ["O", 0.2041, 0.3235, 0.6484], ["Ti", 0.6582, 0.3904, 0.7304], ["O", 0.3013, 0.6418, 0.9589], ["O", 0.752, 0.8507, 0.7536], ["Ti", 0.1621, 0.5855, 0.7731], ["O", 0.9738, 0.5037, 0.6546], ["O", 0.9459, 0.9546, 0.959], ["P", 0.8389, 0.4304, 0.673], ["O", 0.7409, 0.3699, 0.8157], ["O", 0.6831, 0.8187, 0.9607], ["P", 0.8346, 0.3765, 0.7896], ["O", 0.8804, 0.147, 0.7336], ["O", 0.7662, 0.6307, 0.7985], ["O", 0.3986, 0.0929, 0.903], ["O", 0.4233, 0.3873, 0.8022], ["O", 0.6437, 0.6405, 0.6932], ["O", 0.5968, 0.5821, 0.8834], ["O", 0.792, 0.401, 0.7595], ["Ti", 0.925, 0.8529, 0.6737], ["O", 0.5206, 0.355, 0.7568], ["O", 0.4172, 0.632, 0.9128], ["O", 0.3856, 0.4827, 0.6947]]}, "structure_after_r2scan": {"lattice_angstrom": [[9.567, 5.524, 0.0], [-9.567, 5.524, 0.0], [0.0, 0.0, 45.816]], "sites_fractional": [["Ga", 0.0024, 0.5038, 0.6131], ["Ga", 0.1747, 0.8382, 0.6119], ["Ga", 0.0067, 0.0002, 0.6118], ["Ga", 0.1754, 0.3334, 0.6104], ["Ga", 0.3302, 0.6604, 0.6142], ["Ga", 0.3369, 0.1644, 0.613], ["Ga", 0.5055, 0.5005, 0.6112], ["Ga", 0.6655, 0.8346, 0.6134], ["Ga", 0.5034, 0.0005, 0.6093], ["Ga", 0.6751, 0.3372, 0.6139], ["Ga", 0.8388, 0.6719, 0.6108], ["Ga", 0.8439, 0.1679, 0.6127], ["N", 0.1685, 0.6675, 0.5992], ["N", 0.3378, 0.0023, 0.5962], ["N", 0.1722, 0.1654, 0.5977], ["N", 0.341, 0.5025, 0.5976], ["N", 0.4979, 0.8283, 0.5989], ["N", 0.5056, 0.3318, 0.5995], ["N", 0.6696, 0.6712, 0.5985], ["N", 0.8354, 0.9972, 0.599], ["N", 0.6762, 0.1702, 0.5995], ["N", 0.8366, 0.5027, 0.5983], ["N", 0.0081, 0.8353, 0.5973], ["N", 0.0077, 0.3387, 0.5991], ["Ga", 0.167, 0.667, 0.5563], ["Ga", 0.333, 0.0003, 0.5549], ["Ga", 0.1677, 0.166, 0.5555], ["Ga", 0.3347, 0.5011, 0.5555], ["Ga", 0.4992, 0.8314, 0.556], ["Ga", 0.5005, 0.3323, 0.5563], ["Ga", 0.667, 0.6679, 0.5558], ["Ga", 0.8333, 0.9991, 0.5561], ["Ga", 0.6685, 0.168, 0.5561], ["Ga", 0.8338, 0.5003, 0.5558], ["Ga", 0.0016, 0.8338, 0.5554], ["Ga", 0.0011, 0.3346, 0.556], ["N", 0.0, 0.5, 0.5417], ["N", 0.1667, 0.8333, 0.5417], ["N", 0.0, 0.0, 0.5417], ["N", 0.1667, 0.3333, 0.5417], ["N", 0.3333, 0.6667, 0.5417], ["N", 0.3333, 0.1667, 0.5417], ["N", 0.5, 0.5, 0.5417], ["N", 0.6667, 0.8333, 0.5417], ["N", 0.5, 0.0, 0.5417], ["N", 0.6667, 0.3333, 0.5417], ["N", 0.8333, 0.6667, 0.5417], ["N", 0.8333, 0.1667, 0.5417], ["Ga", 0.0, 0.5, 0.499], ["Ga", 0.1667, 0.8333, 0.499], ["Ga", 0.0, 0.0, 0.499], ["Ga", 0.1667, 0.3333, 0.499], ["Ga", 0.3333, 0.6667, 0.499], ["Ga", 0.3333, 0.1667, 0.499], ["Ga", 0.5, 0.5, 0.499], ["Ga", 0.6667, 0.8333, 0.499], ["Ga", 0.5, 0.0, 0.499], ["Ga", 0.6667, 0.3333, 0.499], ["Ga", 0.8333, 0.6667, 0.499], ["Ga", 0.8333, 0.1667, 0.499], ["N", 0.1667, 0.6667, 0.485], ["N", 0.3333, 1.0, 0.485], ["N", 0.1667, 0.1667, 0.485], ["N", 0.3333, 0.5, 0.485], ["N", 0.5, 0.8333, 0.485], ["N", 0.5, 0.3333, 0.485], ["N", 0.6667, 0.6667, 0.485], ["N", 0.8333, 1.0, 0.485], ["N", 0.6667, 0.1667, 0.485], ["N", 0.8333, 0.5, 0.485], ["N", 0.0, 0.8333, 0.485], ["N", 1.0, 0.3333, 0.485], ["Ga", 0.1667, 0.6667, 0.4423], ["Ga", 0.3333, 1.0, 0.4423], ["Ga", 0.1667, 0.1667, 0.4423], ["Ga", 0.3333, 0.5, 0.4423], ["Ga", 0.5, 0.8333, 0.4423], ["Ga", 0.5, 0.3333, 0.4423], ["Ga", 0.6667, 0.6667, 0.4423], ["Ga", 0.8333, 1.0, 0.4423], ["Ga", 0.6667, 0.1667, 0.4423], ["Ga", 0.8333, 0.5, 0.4423], ["Ga", 0.0, 0.8333, 0.4423], ["Ga", 1.0, 0.3333, 0.4423], ["N", 0.0, 0.5, 0.4284], ["N", 0.1667, 0.8333, 0.4284], ["N", 0.0, 0.0, 0.4284], ["N", 0.1667, 0.3333, 0.4284], ["N", 0.3333, 0.6667, 0.4284], ["N", 0.3333, 0.1667, 0.4284], ["N", 0.5, 0.5, 0.4284], ["N", 0.6667, 0.8333, 0.4284], ["N", 0.5, 0.0, 0.4284], ["N", 0.6667, 0.3333, 0.4284], ["N", 0.8333, 0.6667, 0.4284], ["N", 0.8333, 0.1667, 0.4284], ["Ga", 0.0, 0.5, 0.3856], ["Ga", 0.1667, 0.8333, 0.3856], ["Ga", 0.0, 0.0, 0.3856], ["Ga", 0.1667, 0.3333, 0.3856], ["Ga", 0.3333, 0.6667, 0.3856], ["Ga", 0.3333, 0.1667, 0.3856], ["Ga", 0.5, 0.5, 0.3856], ["Ga", 0.6667, 0.8333, 0.3856], ["Ga", 0.5, 0.0, 0.3856], ["Ga", 0.6667, 0.3333, 0.3856], ["Ga", 0.8333, 0.6667, 0.3856], ["Ga", 0.8333, 0.1667, 0.3856], ["N", 0.1667, 0.6667, 0.3717], ["N", 0.3333, 1.0, 0.3717], ["N", 0.1667, 0.1667, 0.3717], ["N", 0.3333, 0.5, 0.3717], ["N", 0.5, 0.8333, 0.3717], ["N", 0.5, 0.3333, 0.3717], ["N", 0.6667, 0.6667, 0.3717], ["N", 0.8333, 1.0, 0.3717], ["N", 0.6667, 0.1667, 0.3717], ["N", 0.8333, 0.5, 0.3717], ["N", 0.0, 0.8333, 0.3717], ["N", 1.0, 0.3333, 0.3717], ["H", 0.3333, 1.0, 0.3494], ["H", 0.1667, 0.1667, 0.3494], ["H", 0.3333, 0.5, 0.3494], ["H", 0.5, 0.8333, 0.3494], ["H", 0.6667, 0.6667, 0.3494], ["H", 0.6667, 0.1667, 0.3494], ["H", 0.8333, 0.5, 0.3494], ["H", 0.0, 0.8333, 0.3494], ["H", 1.0, 0.3333, 0.3494], ["Ga", 0.9939, 0.4958, 0.0005], ["Ga", 0.1651, 0.8379, 0.9985], ["Ga", 0.9925, 0.9961, 0.999], ["Ga", 0.1572, 0.3314, 0.9998], ["Ga", 0.327, 0.6646, 0.9986], ["Ga", 0.3322, 0.1674, 0.9997], ["Ga", 0.4937, 0.4973, 0.0026], ["Ga", 0.6629, 0.8313, 0.0005], ["Ga", 0.4951, 0.0007, 0.9995], ["Ga", 0.6593, 0.3341, 0.9993], ["Ga", 0.8287, 0.6668, 0.0004], ["Ga", 0.8273, 0.1648, 0.0032], ["N", 0.1614, 0.6672, 0.0124], ["N", 0.3304, 0.0016, 0.0144], ["N", 0.1616, 0.1644, 0.0119], ["N", 0.3251, 0.4984, 0.0136], ["N", 0.4952, 0.8317, 0.0126], ["N", 0.495, 0.3313, 0.0158], ["N", 0.6611, 0.6644, 0.0149], ["N", 0.8287, 0.9981, 0.0148], ["N", 0.6602, 0.1679, 0.0138], ["N", 0.8283, 0.4996, 0.0131], ["N", 0.9977, 0.833, 0.0138], ["N", 0.9952, 0.3326, 0.0163], ["Ga", 0.166, 0.6672, 0.0557], ["Ga", 0.3329, 0.0004, 0.0564], ["Ga", 0.1661, 0.1662, 0.0557], ["Ga", 0.3317, 0.4998, 0.0564], ["Ga", 0.4993, 0.8331, 0.056], ["Ga", 0.4995, 0.3325, 0.0573], ["Ga", 0.6663, 0.6665, 0.057], ["Ga", 0.8332, 0.9995, 0.0569], ["Ga", 0.6651, 0.1671, 0.0565], ["Ga", 0.8324, 0.4998, 0.0562], ["Ga", 0.0004, 0.8335, 0.0562], ["Ga", 0.0, 0.3337, 0.0576], ["N", 0.0, 0.5, 0.0707], ["N", 0.1667, 0.8333, 0.0707], ["N", 0.0, 0.0, 0.0707], ["N", 0.1667, 0.3333, 0.0707], ["N", 0.3333, 0.6667, 0.0707], ["N", 0.3333, 0.1667, 0.0707], ["N", 0.5, 0.5, 0.0707], ["N", 0.6667, 0.8333, 0.0707], ["N", 0.5, 0.0, 0.0707], ["N", 0.6667, 0.3333, 0.0707], ["N", 0.8333, 0.6667, 0.0707], ["N", 0.8333, 0.1667, 0.0707], ["Ga", 0.0, 0.5, 0.1134], ["Ga", 0.1667, 0.8333, 0.1134], ["Ga", 0.0, 0.0, 0.1134], ["Ga", 0.1667, 0.3333, 0.1134], ["Ga", 0.3333, 0.6667, 0.1134], ["Ga", 0.3333, 0.1667, 0.1134], ["Ga", 0.5, 0.5, 0.1134], ["Ga", 0.6667, 0.8333, 0.1134], ["Ga", 0.5, 0.0, 0.1134], ["Ga", 0.6667, 0.3333, 0.1134], ["Ga", 0.8333, 0.6667, 0.1134], ["Ga", 0.8333, 0.1667, 0.1134], ["N", 0.1667, 0.6667, 0.1273], ["N", 0.3333, 1.0, 0.1273], ["N", 0.1667, 0.1667, 0.1273], ["N", 0.3333, 0.5, 0.1273], ["N", 0.5, 0.8333, 0.1273], ["N", 0.5, 0.3333, 0.1273], ["N", 0.6667, 0.6667, 0.1273], ["N", 0.8333, 1.0, 0.1273], ["N", 0.6667, 0.1667, 0.1273], ["N", 0.8333, 0.5, 0.1273], ["N", 0.0, 0.8333, 0.1273], ["N", 1.0, 0.3333, 0.1273], ["Ga", 0.1667, 0.6667, 0.1701], ["Ga", 0.3333, 1.0, 0.1701], ["Ga", 0.1667, 0.1667, 0.1701], ["Ga", 0.3333, 0.5, 0.1701], ["Ga", 0.5, 0.8333, 0.1701], ["Ga", 0.5, 0.3333, 0.1701], ["Ga", 0.6667, 0.6667, 0.1701], ["Ga", 0.8333, 1.0, 0.1701], ["Ga", 0.6667, 0.1667, 0.1701], ["Ga", 0.8333, 0.5, 0.1701], ["Ga", 0.0, 0.8333, 0.1701], ["Ga", 1.0, 0.3333, 0.1701], ["N", 0.0, 0.5, 0.184], ["N", 0.1667, 0.8333, 0.184], ["N", 0.0, 0.0, 0.184], ["N", 0.1667, 0.3333, 0.184], ["N", 0.3333, 0.6667, 0.184], ["N", 0.3333, 0.1667, 0.184], ["N", 0.5, 0.5, 0.184], ["N", 0.6667, 0.8333, 0.184], ["N", 0.5, 0.0, 0.184], ["N", 0.6667, 0.3333, 0.184], ["N", 0.8333, 0.6667, 0.184], ["N", 0.8333, 0.1667, 0.184], ["Ga", 0.0, 0.5, 0.2267], ["Ga", 0.1667, 0.8333, 0.2267], ["Ga", 0.0, 0.0, 0.2267], ["Ga", 0.1667, 0.3333, 0.2267], ["Ga", 0.3333, 0.6667, 0.2267], ["Ga", 0.3333, 0.1667, 0.2267], ["Ga", 0.5, 0.5, 0.2267], ["Ga", 0.6667, 0.8333, 0.2267], ["Ga", 0.5, 0.0, 0.2267], ["Ga", 0.6667, 0.3333, 0.2267], ["Ga", 0.8333, 0.6667, 0.2267], ["Ga", 0.8333, 0.1667, 0.2267], ["N", 0.1667, 0.6667, 0.2407], ["N", 0.3333, 1.0, 0.2407], ["N", 0.1667, 0.1667, 0.2407], ["N", 0.3333, 0.5, 0.2407], ["N", 0.5, 0.8333, 0.2407], ["N", 0.5, 0.3333, 0.2407], ["N", 0.6667, 0.6667, 0.2407], ["N", 0.8333, 1.0, 0.2407], ["N", 0.6667, 0.1667, 0.2407], ["N", 0.8333, 0.5, 0.2407], ["N", 0.0, 0.8333, 0.2407], ["N", 1.0, 0.3333, 0.2407], ["H", 0.3333, 1.0, 0.263], ["H", 0.1667, 0.1667, 0.263], ["H", 0.3333, 0.5, 0.263], ["H", 0.5, 0.8333, 0.263], ["H", 0.6667, 0.6667, 0.263], ["H", 0.6667, 0.1667, 0.263], ["H", 0.8333, 0.5, 0.263], ["H", 0.0, 0.8333, 0.263], ["H", 1.0, 0.3333, 0.263], ["O", 0.8278, 0.9428, 0.6905], ["Ti", 0.1491, 0.0458, 0.7618], ["O", 0.4055, 0.2446, 0.8593], ["O", 0.1527, 0.0637, 0.8435], ["O", 0.3101, 0.359, 0.7569], ["O", 0.0084, 0.8351, 0.8138], ["O", 0.2511, 0.3577, 0.9064], ["O", 0.5451, 0.4999, 0.6504], ["O", 0.8983, 0.1694, 0.6509], ["O", 0.1789, 0.1354, 0.7287], ["O", 0.3783, 0.9942, 0.6951], ["O", 0.3593, 0.5005, 0.8552], ["O", 0.0374, 0.1168, 0.7724], ["P", 0.2299, 0.4572, 0.8357], ["O", 0.6619, 0.7953, 0.8493], ["Ti", 0.7671, 0.75, 0.877], ["O", 0.7217, 0.046, 0.84], ["O", 0.7719, 0.626, 0.7396], ["Ti", 0.1158, 0.2645, 0.7412], ["O", 0.0887, 0.6526, 0.7456], ["O", 0.3662, 0.1971, 0.9589], ["Ti", 0.1017, 0.3537, 0.8931], ["O", 0.9232, 0.9221, 0.8647], ["O", 0.0994, 0.3137, 0.961], ["Ti", 0.5259, 0.0393, 0.7234], ["Ti", 0.1894, 0.8932, 0.832], ["Ti", 0.9029, 0.1787, 0.6892], ["O", 0.1235, 0.426, 0.7555], ["O", 0.5764, 0.8033, 0.7102], ["O", 0.4904, 0.3698, 0.9165], ["O", 0.543, 0.0893, 0.805], ["P", 0.3053, 0.6551, 0.9254], ["P", 0.677, 0.9017, 0.8268], ["O", 0.2684, 0.8495, 0.8015], ["P", 0.4529, 0.429, 0.7708], ["O", 0.6264, 0.3526, 0.9598], ["O", 0.9969, 0.5184, 0.7977], ["Ti", 0.675, 0.1811, 0.8283], ["O", 0.6312, 0.8416, 0.6546], ["P", 0.67, 0.8992, 0.6856], ["O", 0.6408, 0.0079, 0.7548], ["Ti", 0.4312, 0.4884, 0.8946], ["O", 0.3558, 0.1319, 0.6526], ["P", 0.0664, 0.0462, 0.8734], ["O", 0.8446, 0.239, 0.791], ["O", 0.0299, 0.9901, 0.651], ["O", 0.1943, 0.8816, 0.9594], ["Ti", 0.3013, 0.231, 0.8241], ["O", 0.8104, 0.8147, 0.9159], ["Ti", 0.9696, 0.6974, 0.7308], ["O", 0.5954, 0.1919, 0.863], ["Ti", 0.8693, 0.8098, 0.7878], ["O", 0.2214, 0.8677, 0.6518], ["O", 0.4795, 0.0035, 0.9598], ["Ti", 0.4315, 0.8983, 0.7835], ["O", 0.8232, 0.6935, 0.9606], ["O", 0.028, 0.8148, 0.7007], ["O", 0.3321, 0.8022, 0.9173], ["O", 0.0967, 0.3082, 0.6997], ["P", 0.5499, 0.5154, 0.6831], ["O", 0.469, 0.4599, 0.9633], ["O", 0.1382, 0.0195, 0.8976], ["O", 0.485, 0.9978, 0.6487], ["Ti", 0.9213, 0.6386, 0.8279], ["P", 0.8181, 0.8225, 0.9491], ["O", 0.1896, 0.3106, 0.8224], ["P", 0.4398, 0.1332, 0.8717], ["O", 0.7994, 0.9321, 0.8047], ["O", 0.8342, 0.1802, 0.9633], ["O", 0.2802, 0.5976, 0.6523], ["O", 0.5649, 0.4032, 0.6991], ["O", 0.2519, 0.5557, 0.8107], ["Ti", 0.8118, 0.0576, 0.7656], ["O", 0.0458, 0.1741, 0.8755], ["O", 0.7209, 0.3634, 0.6542], ["Ti", 0.2444, 0.45, 0.6745], ["O", 0.273, 0.1129, 0.7942], ["Ti", 0.3416, 0.9611, 0.9357], ["O", 0.8597, 0.3161, 0.6911], ["O", 0.8457, 0.5193, 0.6991], ["O", 0.3555, 0.7286, 0.7638], ["O", 0.5437, 0.8478, 0.809], ["O", 0.098, 0.7214, 0.8459], ["P", 0.3574, 0.9984, 0.6623], ["O", 0.4041, 0.9933, 0.752], ["O", 0.6758, 0.0399, 0.6916], ["O", 0.8529, 0.7039, 0.6498], ["O", 0.0137, 0.8525, 0.7581], ["P", 0.9632, 0.31, 0.9511], ["O", 0.966, 0.4449, 0.9612], ["P", 0.4893, 0.3442, 0.9489], ["O", 0.6209, 0.2229, 0.723], ["O", 0.3515, 0.9958, 0.8545], ["O", 0.1064, 0.4331, 0.8553], ["O", 0.1706, 0.5443, 0.9114], ["O", 0.5276, 0.5876, 0.7619], ["Ti", 0.656, 0.7062, 0.7346], ["O", 0.8365, 0.643, 0.8588], ["O", 0.9482, 0.2936, 0.9179], ["O", 0.2282, 0.3305, 0.6484], ["Ti", 0.6793, 0.4032, 0.7308], ["O", 0.3053, 0.6428, 0.9588], ["O", 0.7785, 0.8635, 0.7535], ["Ti", 0.181, 0.5914, 0.773], ["O", 0.9834, 0.5077, 0.6543], ["O", 0.949, 0.9576, 0.9595], ["P", 0.8518, 0.4309, 0.6735], ["O", 0.7654, 0.3817, 0.8157], ["O", 0.6858, 0.8214, 0.9607], ["P", 0.8574, 0.3861, 0.7894], ["O", 0.9048, 0.1534, 0.7334], ["O", 0.786, 0.6387, 0.7988], ["O", 0.4226, 0.1017, 0.9038], ["O", 0.4471, 0.4025, 0.8034], ["O", 0.6711, 0.6578, 0.6929], ["O", 0.6127, 0.5895, 0.8845], ["O", 0.8126, 0.4101, 0.7596], ["Ti", 0.9265, 0.8473, 0.6736], ["O", 0.5442, 0.3727, 0.7576], ["O", 0.4275, 0.6368, 0.9132], ["O", 0.4115, 0.5042, 0.6941]]}, "definitions": "The barrier for holes is the channel's valence edge less the insulator's, and that for electrons is the insulator's conduction edge less the channel's. By our own rule, the glass's valence edge passes over one filled level for every 20 anions, which in oxides usually puts it 0.2 to 0.7 eV under the highest, and with nitrogen can put it further. Its conduction edge passes over up to as many empty levels that are spread over fewer than ten atoms.", "run_times": ["r²SCAN and HSE06 on the channel's crystal (4 atoms): 11 s on 16 vCPUs (Intel Xeon).", "melt, quench and vibrations of the glass with PET-MAD, 6 runs (112 atoms): 2,794 to 4,199 s each on 4 vCPUs (AMD EPYC).", "r²SCAN relaxation of the glass in the DFT code, 6 runs (112 atoms): 216 to 617 s each on 16 vCPUs (AMD EPYC, Intel Xeon).", "levels of the glass in the DFT code, once with HSE06 and twice with dielectric-dependent PBE0, 6 runs (112 atoms): 343 to 1,052 s each on 16 vCPUs (AMD EPYC, Intel Xeon).", "melt and quench of the insulator on the channel with PET-MAD, 10 runs (289 atoms): 825 to 2,296 s each on 16 vCPUs (AMD EPYC, Intel Xeon).", "r²SCAN relaxation of the stack in the DFT code, 10 runs (379 atoms): 388 to 949 s each on 16 vCPUs (AMD EPYC, Intel Xeon)."]}